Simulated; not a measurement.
{"formula": "KEuW2O8", "space_group": "C2/c", "property": "magnetic ordering temperature, exchange couplings and magnons", "method": {"name": "r²SCAN+U (U = 5.4 eV on Eu) linear response, with a classical Monte Carlo", "program": "The DFT code and UppASD 6.0.2", "known_error": "Our tests had too few crystals with such spins to give its error."}, "notes": ["These values belong to the calculated collinear order, which may well not be the real one, and another order would have others.", "The spins are turned slightly, with all the electrons free to relax, and the energy is mapped on E = −Σ J e·e over pairs of unit vectors, so a positive J favours parallel spins.", "The response is on a k-mesh of 32 points, with 492 empty bands and a smearing of 0.05 eV.", "The Curie–Weiss temperature is much rougher than an ordering temperature, and can have the wrong sign where couplings compete.", "With the same couplings, quantum spins S would have mean-field and Curie–Weiss temperatures (S + 1)/S times as large as these classical ones.", "The model leaves out the spins' dipolar energy, which matters where they order at a few kelvin.", "With a U the couplings and magnons may still be too strong. Classical spins order too low, which can hide that in the temperature.", "The values leave out spin–orbit coupling.", "The remaining notes are on the crystal's structure and ground state.", "r²SCAN puts Eu's filled 4f levels too high, which narrows the gap of a compound of divalent Eu or closes it, and its volume can be 5% too small. It also binds trivalent Eu too weakly, by about 0.6 eV for each Eu atom beyond its usual error, in our test against measurement.", "Beside the open 4f shell of trivalent Ce, Eu or Yb, the gap in r²SCAN usually opens at the 4f levels, and was 4 to 8 times too narrow in our tests on five oxides.", "r²SCAN can choose the wrong magnetic order, or give one to a crystal that really has none."], "caution": "Some of these results are doubtful; see the notes after them.", "structure": {"cell": {"a": 10.771, "b": 10.515, "c": 7.597, "beta": 130.9}, "sites": [["K", "4e", 0, 0.202, 0.25], ["Eu", "4e", 0, 0.7727, 0.25], ["W", "8f", 0.1952, 0.5007, 0.7352], ["O", "8f", 0.0235, 0.3933, 0.9725], ["O", "8f", 0.1289, 0.0805, 0.6877], ["O", "8f", 0.19, 0.4271, 0.4425], ["O", "8f", 0.2266, 0.1559, 0.131]], "relaxed_in": "r²SCAN", "starting_structure": "a calculated one from the Materials Project"}, "values": {"neel_temperature_K": null}, "ground_state": {"method": "r²SCAN", "program": "dft", "energy_above_hull_meV_per_atom": 0, "magnetic_order": "antiferromagnetic"}, "notes_on_the_results": {"notes": ["None of the figures below is given as a value, since its Eu has the moment of the trivalent ion, whose real orbital moment cancels its spin, so that the real crystal may lack the model's spins on Eu.", "In this calculation it is an insulator. Its spins are Eu 6.00 μB, with what they induce around them.", "The chief couplings in meV, each with the first atom's number of such neighbours and how their spins lie: Eu–Eu +0.06 (1 at 4.11 Å, parallel), −0.02 (1 at 4.11 Å, parallel), −0.02 (2 at 6.88 Å, half opposed).", "All of one atom's couplings add up to: Eu +0.05 meV. In such a sum each counts as positive where it favours this order. The model fades them out between 7 and 14 Å, and each sum is of the faded ones, though the chief couplings are given whole. Pairs that the crystal's symmetry relates have different couplings in this order, which no Heisenberg model on a rigid lattice would give. One cause may be that the order strains the cell, so that the pairs' lengths differ from those listed by up to 0.12 Å. The couplings are therefore averaged, and then add up to: Eu +0.04 meV.", "Cooled in UppASD, the model ends in a spiral or canted state, 0.02 meV per spin below this order. That gain is 44.8% of the cooled state's energy. In that state the Eu–Eu pairs at 4.11 Å that are parallel in this order have a mean cosine of +0.32, and the Eu–Eu pairs at 6.88 Å that are parallel in this order have a mean cosine of −0.44. That is for the averaged couplings. With those that were calculated, a small turn lowers this order's energy markedly, so a canted state or another order may lie lower.", "In a classical Monte Carlo (UppASD) the cooled state orders at 0.16 K, against 0.28 K in mean field. That state isn't the collinear order that was calculated. Couplings from small turns may not hold so far from the calculated order, so they suggest only that turning some spins would lower it. The Curie–Weiss temperature is +0.21 K.", "In our tests this response put near neighbours' couplings up to about 4 meV too far in favour of the order that it started from. With couplings as weak as these, that can decide whether the order is stable, and raise its temperature and its magnons' energies and speeds.", "The remaining notes are on the crystal's structure and ground state.", "Its Eu has a moment of about 6 μB, which marks it as trivalent, or nearly so. The real trivalent ion has no moment in its ground state, since its orbital moment, which is left out here, cancels its spin. r²SCAN also puts its one empty majority-spin 4f level at or just above the Fermi level, which closes any real gap or makes it far too narrow.", "In its magnetic order, a distortion strains the crystal by up to 0.7% and shifts atoms by up to 0.06 Å, which is averaged out in the structure that is given."]}, "run_times": {"this_property": ["r²SCAN+U single point (48 atoms, 32 k-points, spin-polarised, light settings): 45 s on 16 vCPUs (AMD EPYC).", "r²SCAN+U single point with exchange couplings (48 atoms, 32 k-points, spin-polarised): 22 min on 32 vCPUs (AMD EPYC).", "UppASD, classical Heisenberg Monte Carlo temperature scan with the model's ground state (4 spins and 146 couplings per cell, supercells of some thousands of spins): 44 s on 16 vCPUs (AMD EPYC).", "Together these used 12 vCPU-hours."]}}